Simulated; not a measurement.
{"formula": "ScHf3Co4", "space_group": "Pmmm", "property": "orbital make-up of the electronic states", "method": {"name": "r²SCAN, with Löwdin's projections of the states", "program": "our DFT code", "known_error": "In our tests on 61 crystals, our DFT code and VASP agreed within 0.05 eV on a centre and 1 point on a share nine times in ten, but another choice of orbitals often changes a share by 10 to 60% of itself, and typically moves a centre by 0.1 eV, or by 0.3 for an early metal's d and 0.7 for a metal's p."}, "notes": ["Our DFT code projects the states on free atoms' orbitals, made orthogonal by Löwdin's method, and our own script averages over energy, so counts and shares are approximate.", "A shell's centre is the mean energy of the middle 80% of its filled states, over all its element's atoms, and its marks are the means around their 10% and 90% points. Its count includes its share of the bonds, so a formally empty shell has one too.", "Energies are from the Fermi level, and states are counted down to −12 eV, or −17 for Sc 3d and Hf 5d. A shell may have gaps between its marks, so its centre is a mean and needn't be a level. Weight in a distant band can pull a mark far out, and the centre too.", "Densities of states are of both spins, and are converged to about 5%, except beside narrow peaks and in dips. Those at the Fermi level are averaged over about 0.1 eV, so beside a steep edge they take in its tail.", "The rest of the states lies in shells that aren't named, such as most elements' outer s, or in no orbital, as between the atoms. Most metals' empty p shells aren't projected on, so their neighbours' counts and shares take in part of that weight.", "The d shell of Sc is wide enough to take in part of the neighbours' states, so its weight in the filled states and at the Fermi level can be too high.", "These states are calculated without spin–orbit coupling, which would split Hf 5d.", "The remaining notes are on the crystal's structure and ground state.", "r²SCAN can give a metal moments that are too large, or that the real one lacks, and can choose the wrong order."], "values": {"filled_shells": {"Sc 3d": {"electrons_per_atom": 1.9, "centre_eV": -2.05, "lower_mark_eV": -3.9, "upper_mark_eV": -0.7}, "Hf 5d": {"electrons_per_atom": 3.2, "centre_eV": -2.53, "lower_mark_eV": -4.3, "upper_mark_eV": -0.8}, "Co 3d": {"electrons_per_atom": 7.8, "centre_eV": -2.29, "lower_mark_eV": -3.6, "upper_mark_eV": -1.2}}, "states_at_the_fermi_level_per_eV_per_atom": 0.4, "mean_states_per_eV_per_atom_in_ranges_from_the_fermi_level": {"−1.5 to 0 eV": 0.91, "−0.3 to 0 eV": 0.38, "0 to 0.3 eV": 0.38, "0 to 1.5 eV": 0.77}, "shares_at_the_fermi_level_percent": {"Hf 5d": 42, "Co 3d": 20, "Sc 3d": 10, "the rest": 27}, "states_at_the_fermi_level_per_eV_per_atom_of_its_element": {"Sc 3d": 0.32, "Hf 5d": 0.45, "Co 3d": 0.16}}, "structure": {"cell": {"a": 3.158, "b": 4.473, "c": 8.955}, "sites": [["Sc", "1a", 0, 0, 0], ["Hf", "1c", 0, 0, 0.5], ["Hf", "2r", 0, 0.5, 0.2468], ["Co", "1f", 0.5, 0.5, 0], ["Co", "1h", 0.5, 0.5, 0.5], ["Co", "2s", 0.5, 0, 0.2562]], "relaxed_in": "r²SCAN", "starting_structure": "a calculated one from the Alexandria database"}, "ground_state": {"method": "r²SCAN", "program": "our DFT code", "energy_above_hull_meV_per_atom": 0, "magnetic_order": "ferromagnetic"}, "notes_on_the_results": {"notes": ["Within 1.5 eV of the Fermi level the density of states, per eV and atom and averaged over about 0.1 eV, is highest (1.99) at −1.35 eV. Within 1.5 eV of the Fermi level it is lowest (0.37) at +0.30 eV."]}, "run_times": {"this_property": ["Our DFT code, r²SCAN single point with density of states (8 atoms, 352 k-points, 2,520-point k-mesh for the density of states, spin-polarised): 64 s on 16 vCPUs (AMD EPYC)."]}}